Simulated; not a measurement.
{"formula": "YSn3", "space_group": "Cmcm", "property": "orbital make-up of the electronic states", "method": {"name": "r²SCAN, with Löwdin's projections of the states", "program": "our DFT code", "known_error": "In our tests on 61 crystals, our DFT code and VASP agreed within 0.05 eV on a centre and 1 point on a share nine times in ten, but another choice of orbitals often changes a share by 10 to 60% of itself, and typically moves a centre by 0.1 eV, or by 0.3 for an early metal's d and 0.7 for a metal's p."}, "notes": ["Our DFT code projects the states on free atoms' orbitals, made orthogonal by Löwdin's method, and our own script averages over energy, so counts and shares are approximate.", "A shell's centre is the mean energy of the middle 80% of its filled states, over all its element's atoms, and its marks are the means around their 10% and 90% points. Its count includes its share of the bonds, so a formally empty shell has one too.", "Energies are from the Fermi level, and states are counted down to −17 eV. A shell may have gaps between its marks, so its centre is a mean and needn't be a level. Weight in a distant band can pull a mark far out, and the centre too.", "Densities of states are of both spins, and are converged to about 5%, except beside narrow peaks and in dips. Those at the Fermi level are averaged over about 0.1 eV, so beside a steep edge they take in its tail.", "The rest of the states lies in shells that aren't named, such as most elements' outer s, or in no orbital, as between the atoms. Most metals' empty p shells aren't projected on, so their neighbours' counts and shares take in part of that weight.", "The d shell of Y is wide enough to take in part of the neighbours' states, so its weight in the filled states and at the Fermi level can be too high.", "These states are calculated without spin–orbit coupling, which would split Sn 5p.", "The remaining notes are on the crystal's structure and ground state.", "r²SCAN puts grey tin, the reference for Sn, about 0.1 eV per atom too far below white tin, the metal (against the real difference in Mehl et al., arXiv:2010.07168). So a metal's formation energy can be about 0.1 eV too high for each Sn atom, as our fit to measured intermetallics also finds, with a wide scatter. That changes its energy above the hull only where elemental Sn is a competing phase."], "structure": {"cell": {"a": 4.397, "b": 22.288, "c": 4.37}, "sites": [["Y", "4c", 0, 0.0785, 0.25], ["Sn", "4c", 0, 0.4558, 0.25], ["Sn", "4c", 0, 0.6845, 0.25], ["Sn", "4c", 0, 0.814, 0.25]], "relaxed_in": "r²SCAN", "starting_structure": "a guess, made by putting other elements into another crystal's structure, and relaxing or resizing it with learned potentials"}, "values": {"filled_shells": {"Y 4d": {"electrons_per_atom": 2.2, "centre_eV": -2.21, "lower_mark_eV": -6.9, "upper_mark_eV": -0.4}, "Sn 5s": {"electrons_per_atom": 1.4, "centre_eV": -7.21, "lower_mark_eV": -9.7, "upper_mark_eV": -3.1}, "Sn 5p": {"electrons_per_atom": 2.6, "centre_eV": -2.74, "lower_mark_eV": -7.3, "upper_mark_eV": -0.7}}, "states_at_the_fermi_level_per_eV_per_atom": 0.33, "mean_states_per_eV_per_atom_in_ranges_from_the_fermi_level": {"−1.5 to 0 eV": 0.57, "−0.3 to 0 eV": 0.39, "0 to 0.3 eV": 0.31, "0 to 1.5 eV": 0.37}, "shares_at_the_fermi_level_percent": {"Sn 5p": 59, "Y 4d": 32, "Sn 5s": 6, "the rest": 3}, "states_at_the_fermi_level_per_eV_per_atom_of_its_element": {"Y 4d": 0.43, "Sn 5s": 0.028, "Sn 5p": 0.26}}, "ground_state": {"method": "r²SCAN", "program": "our DFT code", "energy_above_hull_meV_per_atom": 4, "magnetic_order": "none"}, "notes_on_the_results": {"notes": ["Within 1.5 eV of the Fermi level the density of states, per eV and atom and averaged over about 0.1 eV, is highest (0.83) at −1.35 eV. Within 1.5 eV of the Fermi level it is lowest (0.26) at +0.70 eV."]}, "run_times": {"this_property": ["Our DFT code, r²SCAN single point with density of states (8 atoms, 8×8×8 k-mesh, 15×15×15 k-mesh for the density of states): 41 s on 16 vCPUs (AMD EPYC)."]}}